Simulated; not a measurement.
{"formula": "Tl2CrTi2S6", "space_group": "P-1", "property": "effective masses", "method": {"name": "r²SCAN without spin–orbit coupling or phonons, as the bare bands' conductivity masses, averaged over each edge's carriers at 300 K", "program": "The DFT code and BoltzTraP2 26.3.1", "known_error": "We have no test on magnets, whose masses depend strongly on the functional."}, "notes": ["A carrier's mass is the harmonic mean over directions.", "The distance to the next band is the least at one k-point, among the states within 0.1 eV of the edge.", "The moments are held in their order, which a real crystal may have lost at 300 K. Another order, even of nearly the same energy, can halve or double a heavy mass.", "The remaining notes are on the crystal's structure and ground state.", "r²SCAN can choose the wrong magnetic order, or give one to a crystal that really has none."], "caution": "Some of these results are doubtful; see the notes after them.", "structure": {"cell": {"a": 6.058, "b": 6.107, "c": 7.883, "alpha": 74.1, "beta": 82.84, "gamma": 60.44}, "sites": [["Tl", "2i", 0.3319, 0.8276, 0.4954], ["Cr", "1a", 0, 0, 0], ["Ti", "2i", 0.3478, 0.308, 0.0002], ["S", "2i", 0.0019, 0.2678, 0.1764], ["S", "2i", 0.3198, 0.0705, 0.8104], ["S", "2i", 0.3314, 0.6058, 0.1759]], "relaxed_in": "r²SCAN", "starting_structure": "a calculated one from the Alexandria database"}, "values": {"electron_mass_mₑ": 1.7, "electron_masses_by_direction_mₑ": {"at 6° from a": 0.87, "at 12° from c": 2.5, "at 9° from the normal to the ac plane": 6.3}, "electron_density_of_states_mass_mₑ": 1.9, "effective_density_of_conduction_states_at_300_K_per_cm3": 6.4e+19, "distance_to_the_next_conduction_band_of_its_spin_eV": 0.12, "hole_mass_mₑ": 1.8, "hole_masses_by_direction_mₑ": {"at 14° from the normal to the ac plane": 0.65, "along a": 11, "normal to the ab plane": 33}, "hole_density_of_states_mass_mₑ": 5.4, "effective_density_of_valence_states_at_300_K_per_cm3": 3.2e+20, "distance_to_the_next_valence_band_of_its_spin_eV": 0.6}, "ground_state": {"method": "r²SCAN", "program": "dft", "energy_above_hull_meV_per_atom": 17, "magnetic_order": "antiferromagnetic", "kind_of_order_is_decided_in_this_method": false}, "notes_on_the_results": {"notes": ["The gap of these bands, 0.24 eV, is well under HSE06's, 1.11, but HSE06 can overstate the gaps of such compounds, so either may be the nearer.", "The real crystal may be a metal, without these band edges.", "The magnetic cell is twice as large as the crystal's primitive cell. That folds the bands, so the next band can be the same one, brought from another wavevector.", "The remaining notes are on the crystal's structure and ground state.", "The crystal's relaxation began in space group C2/m with 11 atoms in the primitive cell, and didn't keep that symmetry.", "The magnetic order is undecided, since the orders that were compared may have ended in different structures or states.", "Against the structure on which the magnetic orders were first compared, the lowest one's relaxation strains the crystal by up to 1.5% and shifts atoms by up to 0.12 Å.", "Calculated moments can open a gap as narrow as this crystal's in one that is really a metal, as r²SCAN's do in TaSe₂, though a real gap may also be wider."]}, "run_times": {"this_property": ["r²SCAN single point with band energies, 6 runs (22 atoms, 256 k-points, spin-polarised): from 89 s (bands at 320 k-points) to 3.7 min (bands at 289 k-points) on 16 vCPUs, summing to 14 min.", "BoltzTraP2, band interpolation and Boltzmann transport (22 atoms, 8 bands, 588 irreducible k-points): 7 s on 4 vCPUs (AMD EPYC).", "Together these used 3.7 vCPU-hours."]}}